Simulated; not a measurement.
{"formula": "Ca4MgSi2N6", "space_group": "Fddd", "property": "point defect", "of": {"defect": "Al on Mg's site"}, "method": {"name": "HSE06 supercell at one k-point, with the atoms held where r²SCAN left them after a search in PBEsol, and corrected for its size", "program": "VASP 6.6.1, with our DFT code for the band gap and the permittivities, and pydefect 0.10.1 for the correction"}, "notes": ["Charges from +1 to −1 were calculated, in a supercell of 78 atoms whose images lie 9.6 Å apart. There, at one mean-value k-point, away from Γ, VASP relaxed nine defect structures with PBEsol, and then, with r²SCAN, the best at each charge that the defect held. A relaxation stops, often at its first step in the second functional, once it is predicted to gain under 4 meV more in the first or 8 meV in the second, and that gain is counted. One that runs out of steps may have up to 50 meV left. The size correction (after Kumagai and Oba) uses a static permittivity of 13 to 35 by axis.", "Only the nearest neighbours are listed, so longer bonds may be left out.", "The remaining notes are on the crystal's structure and ground state.", "The gap in r²SCAN is typically 20 to 30% too narrow, by our tests."], "caution": "Some of these results are doubtful; see the notes after them.", "structure": {"origin_choice": 2, "cell": {"a": 7.559, "b": 9.624, "c": 19.273}, "sites": [["Ca", "16g", 0.125, 0.125, 0.2876], ["Ca", "16g", 0.125, 0.125, 0.4729], ["Mg", "8a", 0.125, 0.125, 0.125], ["Si", "16e", 0.4682, 0.125, 0.125], ["N", "16f", 0.125, 0.4852, 0.125], ["N", "32h", 0.0884, 0.371, 0.4481]], "relaxed_in": "r²SCAN", "starting_structure": "a guess, made by putting other elements into another crystal's structure, and relaxing or resizing it with learned potentials"}, "values": {"host_band_gap_eV": 3.65, "stable_charges": null, "transition_levels": [{"charges": "+1/-1", "above_valence_band_eV": null, "below_conduction_band_eV": null}]}, "ground_state": {"method": "r²SCAN", "program": "our DFT code", "energy_above_hull_meV_per_atom": 0, "magnetic_order": "none"}, "notes_on_the_results": {"notes": ["VASP then ran HSE06 on two of the defect's structures and on the perfect cell, with the atoms held. Those are the states that were stable in r²SCAN or might become so, and the hybrid hasn't tested any other charge. The valence-band top is the perfect cell's highest level, moved by r²SCAN's step from its k-point to the true top, and the gap of 3.6 eV is HSE06's by our DFT code.", "As the Fermi level rises through the gap, the defect's charge seems to go from +1 to −1. (+1/−1) isn't settled: at a charge of 0, the search for a trapped electron found only one that has at most a quarter of its orbital on any one atom, and whose depth this method can't give. Such a carrier can still be a small polaron that one atom shares with its neighbours. By r²SCAN or r²SCAN+rVV10, with the self-interaction taken out, most that we examined had over two thirds of their orbital on seven atoms. Whatever that state's energy, the charges +1 and −1 cross 3.41 eV above the valence-band top and 0.23 eV below the conduction-band bottom, so the donor level is at least that deep. The charge of −1 may not be stable at all, since the state at a charge of 0 may lie lower.", "Counting from the valence-band top, the study from r²SCAN's energies, in the same gap, has (+1/−1) unsettled at 3.41 eV. Not all of that study's levels are settled.", "At a charge of +1, it has 4 N at 1.97 Å and 2 Si at 2.55 Å, where Mg had 4 N at 2.14 Å and 2 Si at 2.59 Å. At a charge of −1, it has 4 N at 2.13 to 2.16 Å and 2 Si at 2.62 Å, where Mg had 4 N at 2.14 Å and 2 Si at 2.59 Å, and lies 0.3 Å off the site.", "HSE06 often makes so wide a gap too narrow, by a few tenths of an eV or, in the widest, by over 2 eV, so levels may lie further from one edge or both than is given, and one just inside the true gap may be missed."], "on_the_method": {"known_error": "Twenty donors' levels were 0.13 eV from measured ones on average, but the eight deeper than 0.1 eV were 0.3 off and the worst 1.2."}}, "run_times": {"this_property": ["Our DFT code, r²SCAN single point (26 atoms, 32 k-points): 11 s on 4 vCPUs (AMD EPYC).", "Our DFT code, HSE06 single point with band energies (26 atoms, 3×3×3 k-mesh, bands at 4 k-points): 97 s on 16 vCPUs (AMD EPYC).", "Our DFT code, r²SCAN single point with band energies (26 atoms, 63 k-points, bands at 4 k-points): 18 s on 4 vCPUs (AMD EPYC).", "Our DFT code, r²SCAN DFPT Γ-point phonons, permittivity and Born charges with their ground state (26 atoms, 32 k-points, further k-points of its own for the field's response): 43 s on 16 vCPUs (AMD EPYC).", "pydefect, finite-size charge corrections, 16 runs: 2 to 5 s each on 4 vCPUs (AMD EPYC), summing to 50 s.", "Its runs, timed or not, include those on the perfect crystal, and the semilocal search for the defect's structures."]}}